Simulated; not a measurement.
{"formula": "La5ZnSe4", "space_group": "I4/mmm", "property": "plasma frequency and Fermi velocity", "method": {"name": "r²SCAN+rVV10", "program": "The DFT code and BoltzTraP2 26.3.1", "known_error": "In our tests on 28 metals, its plasma frequencies missed the measured ones by 13% in the median and were mostly too high, most of all in the magnets Fe and FeSn, at 1.7 and 2.6 times the measured."}, "notes": ["BoltzTraP2 interpolated the bands from 3139 irreducible k-points. The sums over the Fermi surface are at 300 K, without spin–orbit coupling. The plasma frequency is Drude's, unscreened. All electrons are taken to have one mean free path λ, which isn't calculated. Correlations that make electrons heavier are left out."], "structure": {"cell": {"a": 4.305, "c": 30.75}, "sites": [["La", "2a", 0, 0, 0], ["La", "4e", 0, 0, 0.1992], ["La", "4e", 0, 0, 0.3991], ["Zn", "2b", 0, 0, 0.5], ["Se", "4e", 0, 0, 0.1011], ["Se", "4e", 0, 0, 0.2993]], "relaxed_in": "r²SCAN+rVV10", "starting_structure": "a calculated one from the Alexandria database"}, "values": {"plasma_frequency_eV": 2.92, "rms_fermi_velocity_1e5_m_per_s": 3.74, "resistivity_times_mean_free_path_1e-16_ohm_m2": 25.4, "lowest_plasma_frequency_eV": 1.8, "highest_plasma_frequency_eV": 3.35, "resistivity_times_mean_free_path_along_best_axis_1e-16_ohm_m2": 20.1, "resistivity_times_mean_free_path_along_worst_axis_1e-16_ohm_m2": 53.4}, "ground_state": {"method": "r²SCAN+rVV10", "program": "dft", "energy_above_hull_meV_per_atom": 37, "magnetic_order": "none"}, "notes_on_the_results": {"notes": ["The plasma frequency is 3.35 eV in the ab plane and 1.80 along c, with a root mean square of 2.92. On their own k-mesh, these sums have 0.67 states per eV and atom at the Fermi level.", "The resistivity times λ is 20.1 × 10⁻¹⁶ Ω m² in the ab plane and 53.4 along c, with a harmonic mean of 25.4."]}, "run_times": {"this_property": ["r²SCAN+rVV10 single point with band energies, 12 runs (10 atoms, 243 k-points): from 10 s (bands at 35 k-points) to 73 s (bands at 1,570 k-points) on 16 vCPUs (AMD EPYC), summing to 6.3 min.", "BoltzTraP2, band interpolation and Boltzmann transport, 6 runs (10 atoms, 7 bands): from 3 s (35 irreducible k-points) to 82 s (3,139 irreducible k-points) on 4 vCPUs (AMD EPYC), summing to 1.9 min.", "Together these used 1.8 vCPU-hours."]}}